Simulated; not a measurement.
{"formula": "CsPbI3", "space_group": "Pnma", "property": "relaxed structure and ground state", "method": {"name": "LDA", "program": "dft", "in_general": "The crystal is relaxed with density functional theory in a plane-wave PAW code, using LDA, the local density approximation, with spin. DFT starts from a learned potential's guess (PET-MAD or PET-OMat) where that lies near the starting structure, and from the starting structure too where the guess goes far. A few collinear magnetic orders are tried wherever a moment survives, and the relaxation keeps the starting symmetry unless such an order lowers it. All this is at 0 K, for perfectly ordered crystals, without zero-point energy, spin–orbit coupling, a Hubbard U or long-range dispersion forces.", "caveats": ["Spin–orbit coupling, which is left out, may narrow this gap. In our tests on 186 insulators with lead, pooled over methods from PBE and r²SCAN to hybrids and G₀W₀, it took 0.3 eV off the gap in the median, and up to 1.4.", "Its PAW files were made for PBE, and in tests two programs' LDA formation energies typically differed by 0.01 eV per atom, and by 0.02 in oxides.", "Two forms have this group. This is the yellow one, and the black perovskite is calculated apart."]}, "values": {"volume_Å3_per_atom": 40.98, "density_g_per_cm3": 5.84, "formation_energy_eV_per_atom": -1.018, "band_gap_eV": 2.28, "least_direct_gap_eV": 2.32, "magnetic_order": "none"}, "structure": {"cell": {"a": 10.156, "b": 4.679, "c": 17.248}, "sites": [["Cs", "4c", 0.0837, 0.25, 0.1718], ["Pb", "4c", 0.3395, 0.25, 0.939], ["I", "4c", 0.1974, 0.25, 0.7834], ["I", "4c", 0.3426, 0.25, 0.5019], ["I", "4c", 0.4643, 0.25, 0.1154]], "relaxed_in": "LDA", "starting_structure": "a measured one from the Crystallography Open Database", "before_relaxation": {"space_group": "Pnma", "cell": {"a": 10.45, "b": 4.796, "c": 17.76}, "sites": [["Cs", "4c", 0.0843, 0.25, 0.1709], ["Pb", "4c", 0.3397, 0.25, 0.938], ["I", "4c", 0.2009, 0.25, 0.7872], ["I", "4c", 0.3367, 0.25, 0.5016], ["I", "4c", 0.4681, 0.25, 0.1145]]}}, "measured": ["Measured at 295 K: a = 10.450 Å, b = 4.796 Å and c = 17.760 Å (Straus et al., Journal of the American Chemical Society, 2019; COD 4127358). The relaxed volume is 7.9% smaller. In the measured cell, the relaxed fractional coordinates put every atom within 0.08 Å of its measured place."], "notes_on_the_results": {"notes": ["Relaxed CsPbI₃: space group Pnma, 20 atoms in the primitive cell, 40.98 Å³ per atom, 5.84 g/cm³", "Neighbours: Cs has 9 I at 3.76 to 3.99 Å. Pb has 6 I at 3.05 to 3.30 Å [PbI₆ octahedron, angles 85 to 95°]. I1 has 1 Pb at 3.05 Å and 4 Cs (2 at 3.76 and 2 at 3.77 Å). I2 has 2 Pb at 3.17 Å (95° apart) and 3 Cs (2 at 3.82 and 1 at 3.87 Å). I3 has 3 Pb (2 at 3.21 and 1 at 3.30 Å) and 2 Cs at 3.87 and 3.99 Å.", "Formation energy: −1.018 eV per atom, from bcc Cs (space group Im-3m), fcc Pb (space group Fm-3m) and solid I₂ (space group Cmce).", "Magnetism: no moments survive from a start with parallel spins.", "Band gap (LDA): 2.28 eV, indirect, from a point near k = (0, 0.16, 0) to a point near k = (0.45, 0, 0). The least direct gap is 2.32 eV, at a point near k = (0.4, 0, 0). Spin–orbit coupling, which is left out, may narrow this gap. In our tests on 186 insulators with lead, pooled over methods from PBE and r²SCAN to hybrids and G₀W₀, it took 0.3 eV off the gap in the median, and up to 1.4. Here k is in the reciprocal axes of the conventional cell."]}, "run_times": {"this_calculation": ["LDA single point (20 atoms, 12 k-points, spin-polarised): 42 s on 4 vCPUs (AMD EPYC).", "LDA relaxation (20 atoms, 12 k-points, 7 steps): 44 s on 4 vCPUs (AMD EPYC).", "LDA relaxation (20 atoms, 60 k-points, 2 steps): 14 s on 16 vCPUs (Intel Xeon).", "LDA single point with band energies (20 atoms, 12 k-points, bands at 38 k-points): 15 s on 16 vCPUs (AMD EPYC).", "LDA single point with band energies, 2 runs (20 atoms, 12 k-points): 19 s (bands at 7 k-points) and 30 s (bands at 20 k-points) on 4 vCPUs (AMD EPYC).", "Together these used 17 vCPU-minutes."]}}